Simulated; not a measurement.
{"material": "amorphous In₅₅Sn₄₅ oxide", "nominal_atomic_percent": {"In": 20.18, "O": 63.3, "Sn": 16.51}, "how_its_cells_were_made": "The learned potential PET-MAD-S 1.6 cooled 6 melts of about 99 atoms (starting temperature 3400 to 3900 K) at 74 to 260 K/ps, with its pressure corrected to DFT's, to 45% of their starting temperature, and then to 300 K in a few ps. VASP, in r²SCAN+rVV10 without spin, then relaxed each glass's atoms and volume at 0 K. Springs kept the hot anions from pairing. So fast a quench leaves more disorder than a real glass has, and the composition may really crystallise or unmix.", "cell": "Number 2 of 6. One cell's values scatter about the glass's.", "atoms_in_the_cell": {"In": 20, "O": 64, "Sn": 17}, "structure": {"method": "A learned potential's quench, last relaxed in r²SCAN+rVV10 by our DFT code.", "cubic_cell_side_angstrom": 10.929, "positions_angstrom": {"In": [[3.92, 3.46, 6.65], [1.93, 3.89, 3.67], [8.44, 8.42, 10.45], [10.89, 7.38, 1.95], [1.51, 7.2, 4.98], [9.05, 6.87, 7.56], [5.01, 9.12, 5.11], [6.71, 5.06, 6.47], [6.1, 5.89, 9.65], [0.02, 10.27, 10.56], [10.37, 2.52, 1.47], [2.92, 9.06, 2.64], [2.27, 10.19, 7.38], [1.32, 2.38, 9.31], [0.3, 10.57, 4.15], [7.83, 5.22, 1.84], [9.41, 2.68, 7.2], [4.57, 5.77, 3.82], [5.7, 0.47, 1.73], [3.27, 8.9, 10.56]], "O": [[4.81, 5.2, 7.72], [8.66, 1.22, 0.71], [5.05, 2.18, 7.87], [7.64, 5.36, 8.28], [0.57, 10.67, 6.13], [3.49, 4.66, 2.47], [9.12, 10.09, 9.41], [4.11, 1.82, 2.39], [9.24, 9.78, 3.91], [0.69, 1.26, 0.09], [5.49, 1.62, 5.14], [10.72, 3.66, 5.58], [2.17, 0.18, 3.22], [3.24, 2.44, 10.85], [0.77, 5.63, 3.55], [5.83, 2.02, 0.1], [3.91, 9.54, 8.69], [2.09, 3.42, 7.68], [6.26, 3.63, 2.41], [3.54, 10.52, 5.74], [1.41, 2.67, 2.14], [2.81, 2.6, 5.02], [9.74, 5.98, 0.98], [6.16, 0.09, 8.96], [7.44, 2.9, 6.18], [3.98, 7.1, 9.53], [6.24, 6.28, 2.79], [0.99, 8.55, 3.44], [6.37, 10.15, 6.46], [4.36, 8.22, 1.34], [4.15, 10.87, 0.31], [7.24, 1.11, 3.1], [5.25, 4.32, 5.12], [6.7, 8.68, 3.9], [9.37, 3.91, 2.69], [1.85, 9.92, 0.86], [7.79, 2.28, 8.59], [0.72, 9.66, 8.7], [2.25, 8.13, 6.66], [9.31, 6.93, 3.55], [9.82, 7.05, 9.46], [4.4, 4.94, 10.77], [1.85, 6.03, 8.46], [7.64, 6.89, 6.01], [2.67, 0.87, 8.75], [3.63, 7.61, 4.12], [9.81, 9.16, 1.1], [10.36, 0.8, 2.7], [7.2, 7.1, 0.56], [7.84, 4.67, 4.53], [10.69, 1.45, 8.26], [6.92, 7.91, 9.02], [7.11, 4.45, 10.92], [9.61, 3.38, 10.62], [8.68, 0.68, 6.62], [1.76, 7.22, 0.55], [7.08, 9.82, 1.31], [10.23, 4.51, 8.17], [1.12, 4.39, 10.48], [9.35, 8.77, 6.62], [2.58, 5.45, 5.83], [5.07, 7.8, 6.76], [4.65, 10.27, 3.27], [10.67, 6.29, 6.04]], "Sn": [[2.59, 5.76, 10.39], [3.49, 6.78, 7.48], [8.67, 10.79, 2.25], [6.22, 8.09, 2.0], [6.81, 2.86, 4.19], [0.9, 4.84, 6.99], [10.04, 10.47, 7.59], [4.47, 1.13, 9.56], [6.72, 1.17, 7.14], [2.37, 1.06, 1.28], [10.21, 5.2, 10.12], [8.43, 8.26, 4.85], [9.82, 5.06, 4.33], [5.79, 9.2, 8.11], [3.76, 0.98, 4.33], [4.63, 3.48, 1.2], [7.74, 2.58, 10.48]]}}, "density": {"method": "The volume that VASP's r²SCAN+rVV10 gave after the learned potential's quench.", "known_error": "It was 4% from the measured density (root mean square) in 45 oxide glasses and dense films.", "g_per_cm3": 6.79}, "thermal_conductivity": {"method": "Calculated by the harmonic theory of Allen and Feldman, in r²SCAN+rVV10 without spin, by our plane-wave PAW DFT code. That relaxed the cell's atoms again at its volume, to 0.003 eV/Å, and found its force constants by perturbation theory, at 500 eV and Γ. They were interpolated to 4×4×4 wavevectors, with the long-ranged forces of the Born charges. A mode's diffusivity sums its couplings to the others by the heat flux, and we gave that sum's delta function a Gaussian's standard deviation of 1 meV, which is four spacings of the lower half of the modes. The modes have Bose–Einstein statistics, and the structure is frozen at every temperature. Anharmonicity, the long free paths of sound waves, any electrons' heat and a film's interfaces are left out.", "known_error": "It usually reads low, and it failed its check on films. For about 55 bulk oxide glasses at room temperature, it gave a median 0.8 of the measured value, and 0.65 to 1.1 for eight in ten. About a quarter of those were measured as diffusivities, which we multiplied by our own heat capacities. For 19 oxide and nitride films the median was 0.8 too, but that range was 0.5 to 1.6, and it predicted the changes between one laboratory's films no better than assuming none. In–Zn and In–Ga–Zn oxides read 0.45 to 0.75, and no oxide of Hf or Zr could be checked. Other temperatures are nearly unchecked, and the cold values can be much lower still, as Si₃N₄'s was at 100 K.", "at_300_k_w_per_m_k": 0.829, "along_x_y_and_z_at_300_k_w_per_m_k": [0.832, 0.817, 0.837], "by_temperature_w_per_m_k": {"100 K": 0.458, "150 K": 0.605, "200 K": 0.708, "250 K": 0.779, "300 K": 0.829, "400 K": 0.889, "500 K": 0.922, "600 K": 0.941}}, "dielectric_response": {"method": "Perturbation theory in r²SCAN+rVV10 by our DFT code, on a shifted 2×2×2 mesh, with the ions' part from the harmonic modes at Γ. One soft mode can dominate that part in a cell.", "known_error": "These weren't themselves checked against measurements. In 356 oxide cells both constants were a median 2% above those of a method in VASP, whose static constant erred by about 25% against measured oxides. That one was 1.6 to 1.8 times too high for five of nine films with much La or Zr, and only 0.4 to 0.6 of the four highest measured constants, those of Nb₂O₅, SrTa₂O₆, LaLuO₃ and a bismuth borate.", "electronic_dielectric_constant": 4.42, "static_dielectric_constant": 17.0, "mean_born_charges_e": {"In": 3.35, "O": -2.12, "Sn": 4.05}}, "notes_on_the_results": {"remarks": ["3 of the 6 melts showed Bragg peaks at first, and ended amorphous only when cooled again, faster."]}, "run_times": ["r²SCAN+rVV10 relaxation, perturbation theory with a field and Allen–Feldman sums in our DFT code (101 atoms): 701 s on 16 vCPUs (AMD EPYC)."]}